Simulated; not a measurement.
{"formula": "BaCuPd2F8", "space_group": "P-1", "property": "orbital make-up of the electronic states", "method": {"name": "r²SCAN+U (U = 3 eV on Cu), with Löwdin's projections of the states", "program": "our DFT code", "known_error": "In our tests on eleven compounds of Cr to Ni, VASP's U, which acts on other orbitals than our DFT code's, gave the d states 1 to 9 points more of the valence edge, in one made the lowest empty state another band's, and moved the d states' centre up by up to 0.4 eV and the anion's p down by up to 0.6 in the five where those were compared, while another choice of orbitals often changes a share by 10 to 60% of itself."}, "notes": ["Our DFT code projects the states on free atoms' orbitals, made orthogonal by Löwdin's method, and our own script averages over energy, so counts and shares are approximate.", "A shell's centre is the mean energy of the middle 80% of its filled states, over all its element's atoms, and its marks are the means around their 10% and 90% points. Its count includes its share of the bonds, so a formally empty shell has one too.", "What a shell has below the lowest energy that is counted, as in the 2s bands of N, O and F, is left out, so its count can be short.", "Energies are from the valence-band top, and states are counted down to −12 eV, or −17 for Ba 5p. A shell may have gaps between its marks, so its centre is a mean and needn't be a level. Weight in a distant band can pull a mark far out, and the centre too.", "The U lowers the filled states of the shell that it acts on and raises the empty ones, so these figures depend on its size.", "The shares of the highest filled and the lowest empty state are means over any states that are degenerate with them. Those within 0.3 eV can differ, since a flatter band nearby can outweigh that state.", "The rest of the states lies in shells that aren't named, such as most elements' outer s, or in no orbital, as between the atoms. Most metals' empty p shells aren't projected on, so their neighbours' counts and shares take in part of that weight.", "The empty d shell of Ba is projected on for the shares, and not for the counts.", "The d shell of Ba is wide enough to take in part of the neighbours' states, so its weight in the filled states can be too high.", "These states are calculated without spin–orbit coupling, which would split Ba 5p.", "The remaining notes are on the crystal's structure and ground state.", "In our tests on five chlorides and bromides, the gap in r²SCAN with a U was up to 1.5 eV too narrow. We have tested no fluoride, whose gap may be several eV too narrow.", "r²SCAN+U can choose the wrong magnetic order, or give one to a crystal that really has none.", "Where Cu is beyond divalent, the gap and the moments can be false: r²SCAN with a U gave both to LaCuO₃, whose films are paramagnetic metals (Wang et al., arXiv:2504.07369, 2025)."], "caution": "The crystal's structure or ground state is in some doubt; see the notes after the results.", "structure": {"cell": {"a": 4.509, "b": 5.116, "c": 7.894, "alpha": 81.09, "beta": 93.41, "gamma": 85.85}, "sites": [["Ba", "1a", 0, 0, 0], ["Cu", "1b", 0, 0, 0.5], ["Pd", "2i", 0.4505, 0.4663, 0.2874], ["F", "2i", 0.1289, 0.7339, 0.3123], ["F", "2i", 0.202, 0.7951, 0.7257], ["F", "2i", 0.319, 0.2174, 0.4801], ["F", "2i", 0.4442, 0.2804, 0.911]], "relaxed_in": "r²SCAN+U (U = 3 eV on Cu)", "starting_structure": "a calculated one from the Alexandria database"}, "values": {"filled_shells": {"Ba 5p": {"electrons_per_atom": 5.9, "centre_eV": -11.03, "lower_mark_eV": -11.2, "upper_mark_eV": -9.6}, "Cu 3d": {"electrons_per_atom": 9.1, "centre_eV": -4.01, "lower_mark_eV": -6.4, "upper_mark_eV": -2.3}, "Pd 4d": {"electrons_per_atom": 8.4, "centre_eV": -1.3, "lower_mark_eV": -5.4, "upper_mark_eV": -0.2}, "F 2p": {"electrons_per_atom": 5.7, "centre_eV": -4.27, "lower_mark_eV": -6.2, "upper_mark_eV": -2.2}}, "shares_within_0.3_eV_of_the_valence_band_top_percent": {"Pd 4d": 78, "F 2p": 14, "Cu 3d": 1, "Ba 5d": 1, "the rest": 7}, "shares_within_0.3_eV_of_the_conduction_band_bottom_percent": {"Cu 3d": 61, "F 2p": 17, "Pd 4d": 17, "the rest": 5}, "shares_of_the_highest_filled_state_percent": {"Pd 4d": 77, "F 2p": 13, "Cu 3d": 2, "the rest": 8}, "shares_of_the_lowest_empty_state_percent": {"Cu 3d": 53, "Pd 4d": 24, "F 2p": 17, "the rest": 5}}, "ground_state": {"method": "r²SCAN+U", "program": "our DFT code", "energy_above_hull_meV_per_atom": 65, "magnetic_order": "antiferromagnetic"}, "notes_on_the_results": {"notes": ["The highest energy at which Ba 5p holds most of the states is −10.87 eV, and the next band begins 3.30 eV above that.", "The remaining notes are on the crystal's structure and ground state.", "The electrons with a U may settle in several states, and this is the lowest that a search found in this cell."]}, "run_times": {"this_property": ["Our DFT code, r²SCAN+U single point with density of states, 2 runs (24 atoms, 72 k-points, 546-point k-mesh for the density of states, spin-polarised): 3.0 to 3.5 min each on 16 vCPUs (AMD EPYC).", "Of these, the runs added for the analysis of the shells (methods run: r²SCAN+U) used 56 vCPU-minutes.", "Of these, the runs added for the analysis of the band edges (methods run: r²SCAN+U) used 48 vCPU-minutes.", "A calculation may also rest on runs that weren't added for it."]}}